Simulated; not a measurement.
{"formula": "CaYAuTe3", "space_group": "Pnma", "property": "band gap", "method": {"name": "HSE06, without phonons or spin–orbit coupling, but for the values that name the coupling", "program": "dft", "known_error": "In our tests on 150 semiconductors to which it gave 1 to 4 eV, HSE06 missed the measured gap by 0.3 eV on average, and was up to about 1 eV too narrow in ionic ones."}, "notes": ["HSE06's band edges were sought on its k-mesh, at points where the ground state's bands lie at or near their edges, and where its own levels pointed to a narrower gap. So a place that symmetry doesn't fix is usually taken from those bands, and is only rough.", "The change that spin–orbit coupling makes to the gap is from HSE06 made self-consistent with it.", "HSE06's band edges weren't searched for again with the coupling, so its gap with that may really be narrower.", "In our tests on 16 gaps under 4 eV, HSE06 with the coupling was 0.2 eV narrower than measured on average, and it can be 1 eV narrower in an ionic crystal.", "Coordinates of k are in the reciprocal axes of the conventional cell."], "caution": "The crystal's structure or ground state is in some doubt; see the notes after the results.", "structure": {"cell": {"a": 14.134, "b": 4.25, "c": 11.637}, "sites": [["Ca", "4c", 0.2117, 0.25, 0.0571], ["Y", "4c", 0.0056, 0.25, 0.3249], ["Au", "4c", 0.496, 0.25, 0.5882], ["Te", "4c", 0.1169, 0.25, 0.5566], ["Te", "4c", 0.3514, 0.25, 0.7491], ["Te", "4c", 0.3719, 0.25, 0.3781]], "relaxed_in": "r²SCAN+rVV10", "starting_structure": "a calculated one from the Open Quantum Materials Database"}, "values": {"band_gap_eV": 1.24, "gap_type": "indirect", "valence_top_at": "Γ", "conduction_bottom_at": "near k = (0, 0, 0.44)", "least_direct_gap_eV": 1.31, "least_direct_gap_at": "Γ", "band_gap_with_spin_orbit_eV": 1.1, "least_direct_gap_with_spin_orbit_eV": 1.16}, "ground_state": {"method": "r²SCAN+rVV10", "program": "dft", "energy_above_hull_meV_per_atom": 28, "band_gap_eV": 0.87, "band_gap_with_spin_orbit_eV": 0.76, "magnetic_order": "none"}, "notes_on_the_results": {"notes": ["At their nearest, the two edges' k-points lie 0.24 Å⁻¹ apart.", "The remaining notes are on the crystal's structure and ground state.", "The ground state's band edges weren't searched for again with spin–orbit coupling, so its gap with that may be too wide."]}, "run_times": {"this_property": ["HSE06 single point with band energies (24 atoms, 12 k-points, bands at 4 k-points): 28 s on 32 vCPUs (Intel Xeon).", "HSE06 single point with band energies (24 atoms, 6 k-points, bands at 1 k-point): 24 s on 16 vCPUs (Intel Xeon).", "HSE06+SOC single point with band energies (24 atoms, 6 k-points, bands at 1 k-point): 89 s on 32 vCPUs (Intel Xeon).", "Together these used 69 vCPU-minutes."]}}